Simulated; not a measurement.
{"step": "BH2N(C(CH3)(NCH3))(CH3)* → Me-amd* + BH2*", "abbreviations": {"Me-amd": "N,N'-dimethylacetamidinate, C4H9N2"}, "face": "Co(0001)", "about": "Part of a network of reactions for the thermal atomic layer deposition of Co on itself. The slab was cut from the crystal at rev-vdW-DF2's lattice (a = 2.478, c = 4.003 Å), and is 6.0 Å thick, with its lowest 50% of atoms held. It's a magnet in rev-vdW-DF2, with up to 1.7 μB on an atom, and the learned potentials that proposed its structures take no spin. In rev-vdW-DF2's tests of this slab with Cl, CO and an adatom, a finer k-mesh than the energies' moved an energy of adsorption by up to 0.02 eV (1.2%), a wider cell (where the site was the same) by 0.01 eV (0.7%), and more held layers by 0.02 eV (0.9%), where the percentages are of those energies' mean size. r²SCAN+rVV10 makes the clean slab a stronger magnet than rev-vdW-DF2 does (1.80 μB an atom against 1.67), and can stand apart on it: counted from CH₄ and H₂, it puts a C atom 0.67 eV higher, against at most 0.13 on the pure metals without spin.", "method": "Plane-wave PAW DFT in our DFT code. rev-vdW-DF2 made the structures and vibrations, from starts that learned potentials proposed, and r²SCAN+rVV10, optB88-vdW and RPBE are single points on those structures. optB88-vdW is close kin to rev-vdW-DF2, so their agreement shows little, and RPBE has no dispersion, so it binds large fragments too weakly. A star marks what is adsorbed. Each fragment is alone in its cell on a clean face, where a film that grows is crowded and rough. Energies are electronic, with no zero-point energy unless they say so. The slab is Co64, with its lowest 32 atoms held, in a cell of 0.85 nm² by 25 Å, with a dipole correction. Its k-mesh is 2×2 shifted for structures and 3×3 shifted for energies, which are extrapolated from a Gaussian smearing of 0.2 eV. Each energy had a search for lower electronic states. rev-vdW-DF2's also tested for a magnet, and the other methods have spin only where it found one. Wavenumbers are with the slab held still, so by the reduced mass the stretch of a bond to one of its atoms is too low, by up to about half where that atom is much the lighter. Reactants and products are each at their lowest found, and apart, from runs that aren't among those timed here. Free molecules and solids were relaxed in rev-vdW-DF2 too, in cells and meshes of their own, and each method has one cutoff for them and the slab. Atoms count as bonded within 1.22 times the sum of their covalent radii plus 0.1 Å, and hollows of different stacking aren't told apart.", "search": "The learned potential PET-MAD began 18 scans and 40 guesses with the bonds half made, and refined the lowest, which it also tried at 24 other places. Another learned potential climbed from 32 copies of the lowest tops. DFT tried 4 of the lowest paths, and a lower one may exist. Moves between sites and conformers are taken to be faster than the step. One calculator jumped between all these structures, which is the likely cause of any warning on its trajectory's energy.", "known_errors": ["Against 15 barriers of small molecules on Ru, Rh, Ir and NiAl, derived from measurements (three are those of functionals that match molecular beams, one of them RPBE), the mean absolute error was 0.41 eV (46% of the mean size) in rev-vdW-DF2, 0.50 (55%) in r²SCAN+rVV10, 0.35 (39%) in optB88-vdW and 0.16 (18%) in RPBE. On average rev-vdW-DF2 put the 7 from the gas 0.56 eV (77%) too low, the 5 splittings on the surface 0.29 eV (31%) too low and the 3 recombinations 0.28 eV (22%) too high. In rev-vdW-DF2, 29 differences between them of over 0.2 eV (0.87 on average) were 58% off, and 86% had the right sign. So rev-vdW-DF2 missed our pass mark (0.2 eV and 25%, with differences under 50% off and 85% right in sign). RPBE met it. Trends between faces are barely tested. No measured case had a halogen, a precursor or a large ligand, or was on Mo or a silicide.", "A random 162 steps were searched again on PET-MAD alone, about three times as hard and from another seed. In rev-vdW-DF2 its top was over 0.1 eV lower (about 14% of a typical barrier) in 24, and that much higher in 11. Only 10 of the lower ones were converged saddles that lead to the products, and those were at most 0.5 eV lower.", "As a test of the program alone, VASP made r²SCAN+rVV10 single points on the same structures for 1099 steps of smaller fragments without spin. Its barriers differed from our DFT code's by a mean 0.004 eV (0.6% of their mean size), and by at most 0.03."], "outcome": "The top is a saddle that was converged on DFT's forces, with a negative curvature along its mode. DFT relaxations from its two sides gave the structures before and after it. Those could stop at 0.05 eV/Å, so either may be a shelf and no true minimum.", "top_above_the_reactants_eV": {"rev-vdW-DF2": 0.86, "r²SCAN+rVV10": 1.02, "optB88-vdW": 0.83, "RPBE": 0.85, "range": "0.19 eV, 21% of their mean size (0.19 eV without RPBE)"}, "top_above_the_free_molecule_eV": {"rev-vdW-DF2": -1.52, "r²SCAN+rVV10": -1.71, "optB88-vdW": -1.5, "RPBE": 0.31, "range": "2.02 eV, 160% of their mean size (0.21 eV without RPBE)", "signs": "differ, but only by RPBE's"}, "reaction_energy_eV": {"rev-vdW-DF2": 0.72, "r²SCAN+rVV10": 0.82, "optB88-vdW": 0.7, "RPBE": 0.68, "range": "0.14 eV, 19% of their mean size (0.12 eV without RPBE)", "signs": "agree"}, "rates": {"about": "By transition-state theory, at kT/h over the highest in free energy of the top and the two sides, with no tunnelling, diffusion or count of equivalent paths. Where two fragments meet, a constant is per site, and is to be multiplied by both coverages. The adsorbate's atoms vibrate harmonically on a rigid slab, with imaginary modes and those under 50 cm⁻¹ raised to that, which understates the entropy of what is loosely bound.", "°C": [200, 300, 400], "forward": {"rev-vdW-DF2_zero_point_change_to_the_top_eV": -0.09, "rev-vdW-DF2_prefactor_over_the_top_at_300_°C_per_s": "2.3e+13", "log10_rate_constant_per_s": {"rev-vdW-DF2": [5.0, 6.6, 7.7], "r²SCAN+rVV10": [3.4, 5.2, 6.5], "optB88-vdW": [5.4, 6.9, 7.9], "RPBE": [5.2, 6.7, 7.8], "range": [2.0, 1.7, 1.4], "range_without_RPBE": [2.0, 1.7, 1.4]}}, "backward": {"rev-vdW-DF2_zero_point_change_to_the_top_eV": 0.02, "rev-vdW-DF2_prefactor_over_the_top_at_300_°C_per_s": "2.2e+12", "log10_rate_constant_per_s": {"rev-vdW-DF2": [10.5, 10.8, 11.1], "r²SCAN+rVV10": [10.0, 10.4, 10.7], "optB88-vdW": [10.7, 11.0, 11.2], "RPBE": [10.3, 10.6, 10.9], "range": [0.7, 0.6, 0.5], "range_without_RPBE": [0.7, 0.6, 0.5]}}, "from_the_gas": {"about": "Of an ideal gas that is trapped at every collision, and then either leaves or takes this step, on 15 sites a nm².", "collisions_per_site_and_s_at_10_Pa": [8200.0, 7400.0, 6800.0], "log10_chance_per_collision": {"rev-vdW-DF2": [0.0, 0.0, 0.0], "r²SCAN+rVV10": [0.0, 0.0, 0.0], "optB88-vdW": [0.0, 0.0, 0.0], "RPBE": [-9.0, -8.5, -8.0], "range": [9.0, 8.5, 8.0], "range_without_RPBE": [0.0, 0.0, 0.0]}}}, "in_rev-vdW-DF2": {"apart": {"BH2N(C(CH3)(NCH3))(CH3)*": "B to 3 Co; H to 1 Co (×2); N to 1 Co (×2)", "BH2*": "B to 3 Co; H to 1 Co", "Me-amd*": "N to 2 Co; N to 1 Co"}, "along_the_path": {"before": {"eV_against_the_top_on_the_structures_mesh": -0.85, "parting_B1–N4_Å": 1.52, "bonded": "B to 3 Co; H to 1 Co (×2); N to 1 Co (×2)"}, "top": {"eV_against_the_top_on_the_structures_mesh": 0.0, "parting_B1–N4_Å": 2.32, "bonded": "B to 3 Co; H to 1 Co; N to 1 Co (×2)"}, "after": {"eV_against_the_top_on_the_structures_mesh": -0.1, "parting_B1–N4_Å": 3.29, "bonded": "B to 3 Co; H to 1 Co; N to 1 Co (×2)"}}, "at_the_top": {"bonds_to_the_slab_Å": {"B1–Co(s)": [1.96, 2.0, 2.32], "H2–Co(s)": [1.66], "N4–Co(s)": [1.96], "N14–Co(s)": [1.95]}, "own_bonds_Å": {"B1–H2": 1.31, "B1–H3": 1.21, "N4–C5": 1.47, "N4–C9": 1.35, "C9–C10": 1.51, "C9–N14": 1.33, "N14–C15": 1.47}, "bader_charge_e": -0.6, "bader_charges_e": {"B1": 0.82, "N4": -1.08, "C5": 0.32, "C9": 1.0, "C10": 0.01, "N14": -1.1, "C15": 0.32}, "work_function_eV": {"clean": 5.21, "with_it": 3.69}, "d_band_centre_of_the_bonded_atoms_when_clean_eV": -1.39, "moment_of_the_cell_μB": {"clean": 106.89, "with_it": 105.56}, "largest_move_of_a_slab_atom_Å": 0.17, "wavenumbers_cm-1": "181i 52 80 104 109 127 177 200 230 238 247 289 345 364 426 434 515 525 541 556 609 790 806 950 999 1018 1066 1076 1095 1120 1131 1279 1339 1353 1370 1395 1404 1417 1421 1427 1435 1459 1472 1829 2502 2876 2890 2927 2943 2948 2961 2963 3019 3066", "structure_Å": "B1 0.00 0.00 1.50; H2 -0.81 -1.01 1.71; H3 0.12 0.67 2.49; N4 2.00 -1.01 2.09; C5 1.63 -2.20 2.86; H6 2.50 -2.86 3.04; H7 1.17 -1.94 3.83; H8 0.89 -2.78 2.29; C9 2.69 -0.04 2.74; C10 3.04 -0.22 4.19; H11 2.17 -0.01 4.83; H12 3.35 -1.25 4.39; H13 3.85 0.44 4.49; N14 3.03 1.07 2.07; C15 3.60 2.17 2.84; H16 4.67 2.00 3.08; H17 3.05 2.37 3.77; H18 3.54 3.09 2.23; Co(s) 1.65 -0.94 0.17; Co(s) 0.39 1.28 0.00; Co(s) -0.89 -0.97 0.05; Co(s) 2.90 1.23 0.13"}}, "notes": ["No barrier was sought between the gas and its adsorbed state."], "run_times": ["a search for a fragment's poses with the learned potential PET-MAD (82 atoms): 565 s on 16 vCPUs (AMD EPYC).", "a search for a step's saddles with the learned potential PET-MAD (82 atoms): 1,399 s on 16 vCPUs (AMD EPYC).", "rev-vdW-DF2 search for a saddle and its ends in our DFT code, with the learned potential PET-MAD choosing the steps, 2 runs (82 atoms): 1,113 to 2,622 s each on 16 vCPUs (AMD EPYC, Intel Xeon).", "rev-vdW-DF2 relaxation of a slab in our DFT code (64 atoms): 82 s on 16 vCPUs (Intel Xeon).", "rev-vdW-DF2 single point on a slab in our DFT code, with a search for lower electronic states, 3 runs (64 to 82 atoms): 125 to 431 s each on 16 vCPUs (AMD EPYC, Intel Xeon).", "r²SCAN+rVV10 single point on a slab in our DFT code, with a search for lower electronic states, 2 runs (64 to 82 atoms): 301 to 817 s each on 16 vCPUs (AMD EPYC, Intel Xeon).", "optB88-vdW single point on a slab in our DFT code, with a search for lower electronic states, 2 runs (64 to 82 atoms): 136 to 212 s each on 16 vCPUs (AMD EPYC).", "RPBE single point on a slab in our DFT code, with a search for lower electronic states, 2 runs (64 to 82 atoms): 103 to 232 s each on 16 vCPUs (AMD EPYC).", "searches for saddles and their ends with a learned potential, and not DFT (82 atoms): 24 s on one shared H100.", "rev-vdW-DF2 force constants of an adsorbate by finite differences in our DFT code, 3 runs (82 atoms): 1,050 to 1,445 s each on 16 vCPUs (Intel Xeon)."]}